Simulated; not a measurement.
{"formula": "Ta3B4", "space_group": "Immm", "property": "orbital make-up of the electronic states", "method": {"name": "r²SCAN, with Löwdin's projections of the states", "program": "our DFT code", "known_error": "In our tests on 61 crystals, our DFT code and VASP agreed within 0.05 eV on a centre and 1 point on a share nine times in ten, but another choice of orbitals often changes a share by 10 to 60% of itself, and typically moves a centre by 0.1 eV, or by 0.3 for an early metal's d and 0.7 for a metal's p."}, "notes": ["Our DFT code projects the states on free atoms' orbitals, made orthogonal by Löwdin's method, and our own script averages over energy, so counts and shares are approximate.", "A shell's centre is the mean energy of the middle 80% of its filled states, over all its element's atoms, and its marks are the means around their 10% and 90% points. Its count includes its share of the bonds, so a formally empty shell has one too.", "Energies are from the Fermi level, and states are counted down to −17 eV. A shell may have gaps between its marks, so its centre is a mean and needn't be a level. Weight in a distant band can pull a mark far out, and the centre too.", "Densities of states are of both spins, and are converged to about 5%, except beside narrow peaks and in dips. Those at the Fermi level are averaged over about 0.1 eV, so beside a steep edge they take in its tail.", "The rest of the states lies in shells that aren't named, such as most elements' outer s, or in no orbital, as between the atoms. Most metals' empty p shells aren't projected on, so their neighbours' counts and shares take in part of that weight.", "These states are calculated without spin–orbit coupling, which would split Ta 5d."], "values": {"filled_shells": {"Ta 5d": {"electrons_per_atom": 4.0, "centre_eV": -4.14, "lower_mark_eV": -9.0, "upper_mark_eV": -1.2}, "B 2p": {"electrons_per_atom": 2.5, "centre_eV": -5.87, "lower_mark_eV": -10.4, "upper_mark_eV": -3.0}}, "states_at_the_fermi_level_per_eV_per_atom": 0.24, "mean_states_per_eV_per_atom_in_ranges_from_the_fermi_level": {"−1.5 to 0 eV": 0.17, "−0.3 to 0 eV": 0.24, "0 to 0.3 eV": 0.28, "0 to 1.5 eV": 0.32}, "shares_at_the_fermi_level_percent": {"Ta 5d": 80, "B 2p": 16, "the rest": 3}, "states_at_the_fermi_level_per_eV_per_atom_of_its_element": {"Ta 5d": 0.46, "B 2p": 0.07}}, "structure": {"cell": {"a": 3.134, "b": 3.285, "c": 14.01}, "sites": [["Ta", "2a", 0, 0, 0], ["Ta", "4j", 0.5, 0, 0.1852], ["B", "4i", 0, 0, 0.4358], ["B", "4j", 0.5, 0, 0.3666]], "relaxed_in": "r²SCAN", "starting_structure": "a calculated one from the Materials Project"}, "ground_state": {"method": "r²SCAN", "program": "our DFT code", "energy_above_hull_meV_per_atom": 0, "magnetic_order": "none"}, "notes_on_the_results": {"notes": ["Within 1.5 eV of the Fermi level the density of states, per eV and atom and averaged over about 0.1 eV, is highest (0.39) at +1.30 eV. Within 1.5 eV of the Fermi level it is lowest (0.085) at −0.95 eV."]}, "run_times": {"this_property": ["Our DFT code, r²SCAN single point with density of states (7 atoms, 12×12×12 k-mesh, 21×21×21 k-mesh for the density of states): 19 s on 16 vCPUs (AMD EPYC)."]}}